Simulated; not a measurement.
{"formula": "Ba3NiSn4", "space_group": "Pmmn", "property": "Mössbauer parameters", "of": {"nucleus": "119Sn"}, "method": {"name": "r²SCAN", "program": "dft", "known_error": "In our tests its isomer shifts missed 27 measured ones by 0.12 mm/s on average, and its splittings were typically a quarter off, and too large for tin(II)."}, "notes": ["The parameters are for atoms at rest. Velocities are for the γ ray of 23.87 keV. The splitting has the sign of eQVzz, for the excited level's tabulated quadrupole moment Q of −132 mb (Stone, IAEA, INDC(NDS)-0833, 2021). A site's number counts its element's sites in the structure's order.", "The isomer shift is against CaSnO₃ or SnO₂, from the density at the nucleus by a straight line that is fitted to the measured shifts of 27 sites. How well it ranks similar crystals hasn't been tested.", "Spin–orbit coupling is left out, which can move the gradients at and beside Sn. In our tests it moved some heavy elements' by next to nothing, and Bi's in Bi₂Se₃ by over half.", "Where the asymmetry is near 1, the signs and Vzz's axis say little."], "values": {"sites": {"Sn1": {"isomer_shift_mm_per_s": 2.11, "quadrupole_splitting_mm_per_s": 1.62, "Vzz_1e21_V_per_m2": -18.9, "asymmetry": 0.45, "Vzz_axis": "towards a neighbouring Ni"}, "Sn2": {"isomer_shift_mm_per_s": 2.17, "quadrupole_splitting_mm_per_s": -1.08, "Vzz_1e21_V_per_m2": 11.6, "asymmetry": 0.88, "Vzz_axis": "at 86° to its shortest bond (to Ni)"}}, "mean_isomer_shift_mm_per_s": 2.14}, "structure": {"origin_choice": 2, "cell": {"a": 6.631, "b": 12.597, "c": 6.318}, "sites": [["Ba", "2a", 0.25, 0.25, 0.037], ["Ba", "4e", 0.25, 0.5017, 0.6663], ["Ni", "2b", 0.25, 0.75, 0.8284], ["Sn", "4e", 0.25, 0.6226, 0.1503], ["Sn", "4f", 0.5217, 0.25, 0.5097]], "relaxed_in": "r²SCAN", "starting_structure": "a calculated one from the Alexandria database"}, "ground_state": {"method": "r²SCAN", "program": "dft", "energy_above_hull_meV_per_atom": 122, "magnetic_order": "none"}, "notes_on_the_results": {"notes": ["By Löwdin's projections, Sn1's valence shell holds 1.45 s and 2.82 p electrons, of which the p orbital along the axis of Vzz holds 1.07 electrons, and the two across it 0.87 each on average; Sn2's valence shell holds 1.44 s and 2.75 p electrons, of which the p orbital along the axis of Vzz holds 0.81 electrons, and the two across it 0.97 each on average. These counts move charge from anions to cations, so they compare only between sites with like neighbours, and to about 0.03 electron. In our tests an imbalance of under 0.2 electron followed the gradient poorly. In a few test crystals an s electron was worth about +3.6 mm/s of shift, and a p electron −0.4."]}, "run_times": {"this_property": ["r²SCAN single point with electric field gradients, 2 runs (16 atoms): 10 s (180 k-points) and 19 s (392 k-points) on 16 vCPUs (AMD EPYC).", "r²SCAN single point (16 atoms, 180 k-points): 1.7 min on 16 vCPUs (Intel Xeon).", "Together these used 35 vCPU-minutes."]}}